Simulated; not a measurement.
{"formula": "Cu9(PO4)8", "space_group": "P-1", "property": "magnetic moments under pressure", "method": {"name": "r²SCAN, from cells of slightly less and more volume with the shape and atoms relaxed, at 0 K", "program": "dft", "known_error": "In our tests of r²SCAN on three strongly magnetic metals, the net moment's fall with pressure was within 12% of the measured one in two of them, but three times too small in YFe₂, and in 29 crystals whose d ln m/d ln V was 1 or more, another meta-GGA found no magnetic order in half, and typically differed by a factor of two in the rest."}, "notes": ["The remaining notes are on the crystal's structure and ground state.", "Without a U, r²SCAN can turn an insulating oxide or halide with moments into a metal.", "r²SCAN can give a metal moments that are too large, or that the real one lacks, and can choose the wrong order."], "caution": "The crystal's structure or ground state is in some doubt; see the notes after the results.", "structure": {"cell": {"a": 8.651, "b": 8.768, "c": 9, "alpha": 111.75, "beta": 99.01, "gamma": 106.17}, "sites": [["Cu", "1a", 0, 0, 0], ["Cu", "1e", 0.5, 0.5, 0], ["Cu", "1f", 0.5, 0, 0.5], ["Cu", "2i", 0.1506, 0.8154, 0.5567], ["Cu", "2i", 0.2159, 0.3858, 0.4391], ["Cu", "2i", 0.2861, 0.7754, 0.0683], ["P", "2i", 0.0946, 0.566, 0.7135], ["P", "2i", 0.1489, 0.9285, 0.2704], ["P", "2i", 0.3403, 0.1225, 0.8975], ["P", "2i", 0.4679, 0.6166, 0.3508], ["O", "2i", 0.0563, 0.3782, 0.5643], ["O", "2i", 0.0741, 0.4134, 0.2796], ["O", "2i", 0.0814, 0.7495, 0.1109], ["O", "2i", 0.095, 0.0663, 0.2352], ["O", "2i", 0.102, 0.9223, 0.4226], ["O", "2i", 0.1872, 0.5674, 0.8727], ["O", "2i", 0.2161, 0.0138, 0.9566], ["O", "2i", 0.2147, 0.7004, 0.674], ["O", "2i", 0.3169, 0.028, 0.7063], ["O", "2i", 0.3152, 0.3004, 0.9366], ["O", "2i", 0.3405, 0.3366, 0.5881], ["O", "2i", 0.3429, 0.9622, 0.2865], ["O", "2i", 0.3814, 0.4333, 0.3423], ["O", "2i", 0.4063, 0.7572, 0.4541], ["O", "2i", 0.4295, 0.6137, 0.1752], ["O", "2i", 0.4782, 0.8388, 0.0083]], "relaxed_in": "r²SCAN", "starting_structure": "a calculated one from the Materials Project"}, "values": {"log_moment_slope_with_log_volume": -0.15, "hydrostatic_bulk_modulus_GPa": 49.4}, "ground_state": {"method": "r²SCAN", "program": "dft", "energy_above_hull_meV_per_atom": 87, "magnetic_order": "ferromagnetic", "kind_of_order_is_decided_in_this_method": false}, "notes_on_the_results": {"notes": ["With 2% less and more volume (steps of 0.02 in ln V), and the shape and atoms relaxed, in the same magnetic order, the pressure changes by +1.03 and −0.95 GPa, which is a bulk modulus of 49.4 GPa. Each 1% of volume changes a by 0.33%, b by 0.41% and c by 0.33%, and the angles too.", "The integral of the spin density's size, which is 0.07 μB per atom, changes by +0.58% when squeezed and by −0.02% when stretched, so d ln m/d ln V is −0.15. The net moment doesn't change.", "The remaining notes are on the crystal's structure and ground state.", "The magnetic order is undecided, since the lowest states are too close to rank with confidence."]}, "run_times": {"this_property": ["r²SCAN relaxation in a fixed cell, 11 runs (49 atoms, 180 k-points, spin-polarised): from 4.1 min (2 steps) to 15 min (9 steps) on 16 vCPUs (Intel Xeon), summing to 88 min."]}}